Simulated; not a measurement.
{"material": "amorphous Al₅₃Ba₂₂Hf₁₃Sr₁₂ oxide", "family": "amorphous high-κ oxides", "design": {"base": "Al", "second": "Hf", "second_percent": 13, "third": "Ba", "third_percent": 22, "fourth": "Sr", "fourth_percent": 12, "nitrogen": 0}, "nominal_atomic_percent": {"Al": 22.13, "Ba": 9.19, "Hf": 5.43, "O": 58.25, "Sr": 5.01}, "method": "One cell of this glass, which learned potentials quenched from the melt and DFT then relaxed. One cell's values scatter about the glass's. Springs kept the hot anions from pairing. So fast a quench leaves more disorder than a real glass has, and the composition may really crystallise or unmix. VASP then calculated the cells in r²SCAN+rVV10 at one k-point, without spin. A cell counts as relaxed if no force is over 0.15 eV/Å. A learned potential proposes how the ions follow a strain or a field, and directions in which it slides are pinned. That can leave one cell's modulus a fifth too high. The moduli are Voigt's averages, an upper bound. Neighbours are counted within 1.32 times the cation's usual distance to its three nearest anions, and their means are over the cations. The mean bond length averages each kind of bond's median. The formation energy is from the elements' crystals and molecules, whose runs had their own cutoff and k-meshes, with no correction. The electrons' responses are plain r²SCAN's. The spectrum is of independent electrons on a finer mesh, with the empty bands raised by HSE06's shift. Tauc's line is fitted where α is 30,000 to 200,000 per cm, and no gap is given where it ends well below the cells' lowest transitions. The index is at 633 nm, from ε∞ in a finite field, with that spectrum's dispersion.", "check_against_measurements": {"summary": "Against measurements on dense films and bulk glasses of oxides and oxynitrides, this method's mean error, and its root-mean-square error in a change, were: density 1% low and 5% (45 cases); Young's modulus 18% low and 21% (29 cases); index 1% high and 3% (34 cases); dielectric constant κ 3% low and 37% (76 cases); Tauc gap 13% low and 23% (31 cases, and 1 with no value). Over amorphous materials of all sorts, they were 1% high and 2% for 50 bond lengths, and 1% high and 13% for 53 coordination numbers. No formation energy or thermal conductivity was compared.", "properties": {"density": {"bar": "met", "least_change_taken_as_resolved": "12%"}, "Young's modulus": {"bar": "missed, with an error in a change of 21% (23% among films), against a bar of 11% and 64% for predicting no change", "least_change_taken_as_resolved": "26%"}, "refractive index": {"bar": "missed, with an error in a change of 4.1% among films, against a bar of 3.5% and 19% for predicting no change", "least_change_taken_as_resolved": "7%"}, "dielectric constant κ": {"bar": "missed, with an error in a change of 37% (45% among films), against a bar of 15% and 90% for predicting no change", "least_change_taken_as_resolved": "57%"}, "Tauc gap": {"bar": "missed, with an error in a change of 23%, against a bar of 9% and 39% for predicting no change", "least_change_taken_as_resolved": "26%"}, "mean bond length": {"bar": "missed, with an error in a change of 2.7% among films, against a bar of 2% and 22% for predicting no change", "least_change_taken_as_resolved": "4%"}, "mean coordination number": {"bar": "missed, with an error in a change of 13% (15% among films), against a bar of 10% and 69% for predicting no change", "least_change_taken_as_resolved": "17%"}}}, "atoms_in_the_cell": {"Al": 22, "Ba": 9, "Hf": 5, "O": 57, "Sr": 5}, "density_g_per_cm3": 4.444, "youngs_modulus_gpa": 55.689, "mean_coordination": 4.976, "mean_bond_length_angstrom": 2.193, "formation_energy_ev_per_atom": -3.288, "static_dielectric_constant": 10.616, "refractive_index": 1.724, "tauc_gap_ev": 5.19, "bulk_modulus_gpa": 54.796, "shear_modulus_gpa": 20.926, "electronic_dielectric_constant": 2.907, "hse06_gap_between_levels_at_gamma_ev": 4.676, "failures": [], "structure_from_the_learned_potential": {"cubic_cell_side_angstrom": 11.532, "positions_angstrom": {"Al": [[7.546, 2.192, 10.067], [0.73, 8.97, 1.884], [8.491, 5.89, 4.234], [10.777, 5.584, 5.838], [9.717, 10.197, 0.723], [1.035, 6.316, 0.318], [10.66, 4.664, 2.723], [10.567, 8.334, 4.338], [4.674, 2.453, 6.064], [11.151, 8.333, 7.328], [4.03, 5.343, 7.489], [5.801, 8.832, 2.659], [5.797, 6.921, 5.268], [3.562, 4.758, 4.731], [2.503, 1.02, 7.722], [2.761, 11.429, 4.968], [9.844, 7.131, 1.677], [7.421, 8.125, 0.055], [1.487, 3.963, 7.257], [8.622, 10.65, 3.597], [2.607, 9.491, 7.324], [3.109, 4.6, 1.77]], "Ba": [[8.064, 2.66, 4.27], [10.598, 0.198, 6.222], [4.152, 3.43, 10.224], [6.129, 10.772, 5.676], [1.075, 2.56, 4.054], [9.074, 5.746, 9.706], [7.145, 4.416, 1.077], [8.632, 10.781, 9.153], [10.857, 1.99, 0.126]], "Hf": [[3.339, 10.948, 1.462], [4.881, 11.157, 9.591], [4.479, 2.256, 2.518], [5.698, 8.133, 8.419], [0.925, 6.368, 8.961]], "O": [[1.403, 8.184, 7.568], [1.736, 7.635, 1.42], [4.283, 6.028, 5.813], [8.612, 6.868, 0.477], [8.903, 4.851, 2.874], [1.835, 10.959, 7.945], [6.119, 7.907, 1.19], [0.087, 5.396, 10.458], [6.793, 5.786, 4.451], [4.723, 3.993, 1.354], [10.673, 7.239, 8.608], [2.459, 5.053, 8.321], [10.598, 8.714, 1.241], [2.521, 5.336, 0.329], [4.791, 6.361, 8.664], [8.541, 1.914, 8.659], [4.692, 3.721, 7.327], [4.397, 3.217, 4.462], [3.165, 9.843, 5.673], [10.879, 3.02, 2.308], [5.294, 8.118, 4.151], [1.57, 7.528, 10.419], [10.883, 7.414, 5.829], [11.341, 4.98, 4.309], [6.978, 7.765, 9.919], [6.445, 2.195, 2.541], [1.431, 10.458, 1.215], [3.748, 1.102, 8.976], [6.365, 0.793, 10.249], [9.339, 11.208, 2.087], [9.053, 5.233, 5.803], [0.05, 4.989, 7.294], [10.575, 9.864, 7.784], [1.356, 2.321, 7.762], [9.625, 9.706, 4.658], [9.427, 7.27, 3.43], [0.545, 8.735, 3.593], [3.495, 1.087, 6.193], [3.918, 9.198, 8.488], [6.218, 10.212, 8.402], [6.284, 1.859, 6.101], [2.542, 2.978, 2.134], [3.155, 5.543, 3.249], [11.142, 5.931, 1.517], [6.421, 7.791, 6.659], [8.147, 9.713, 0.067], [8.322, 0.357, 4.775], [6.985, 10.074, 3.068], [10.555, 10.99, 10.961], [3.55, 0.395, 3.403], [4.428, 1.009, 0.929], [3.94, 10.243, 11.107], [1.096, 0.24, 4.94], [2.287, 4.199, 5.754], [4.134, 9.35, 2.209], [8.367, 2.228, 0.072], [6.752, 3.765, 9.859]], "Sr": [[7.041, 0.368, 1.109], [3.802, 7.718, 0.063], [0.902, 9.894, 9.989], [2.818, 7.885, 3.951], [7.244, 3.584, 7.442]]}}, "structure_relaxed_by_dft": {"cubic_cell_side_angstrom": 11.502, "positions_angstrom": {"Al": [[7.542, 2.209, 10.022], [0.729, 8.96, 1.871], [8.454, 5.906, 4.217], [10.738, 5.59, 5.845], [9.675, 10.123, 0.694], [1.039, 6.314, 0.327], [10.647, 4.641, 2.76], [10.537, 8.333, 4.336], [4.661, 2.446, 6.05], [11.112, 8.317, 7.315], [3.975, 5.326, 7.474], [5.805, 8.799, 2.66], [5.788, 6.893, 5.263], [3.551, 4.766, 4.722], [2.473, 1.006, 7.679], [2.78, 11.379, 4.941], [9.819, 7.075, 1.68], [7.393, 8.067, 0.055], [1.445, 3.958, 7.246], [8.628, 10.637, 3.568], [2.604, 9.459, 7.297], [3.094, 4.6, 1.757]], "Ba": [[8.075, 2.677, 4.234], [10.6, 0.233, 6.2], [4.163, 3.405, 10.202], [6.146, 10.752, 5.632], [1.111, 2.544, 4.099], [9.085, 5.667, 9.678], [7.118, 4.424, 1.075], [8.608, 10.796, 9.094], [10.83, 1.839, 0.323]], "Hf": [[3.351, 10.919, 1.448], [4.868, 11.118, 9.543], [4.457, 2.255, 2.509], [5.679, 8.108, 8.392], [0.926, 6.361, 8.947]], "O": [[1.404, 8.145, 7.557], [1.744, 7.622, 1.435], [4.276, 6.021, 5.809], [8.6, 6.825, 0.463], [8.897, 4.893, 2.846], [1.794, 10.921, 7.869], [6.109, 7.838, 1.212], [0.09, 5.401, 10.458], [6.754, 5.75, 4.412], [4.706, 3.985, 1.354], [10.639, 7.237, 8.602], [2.425, 5.0, 8.337], [10.577, 8.658, 1.214], [2.536, 5.344, 0.311], [4.696, 6.377, 8.648], [8.516, 1.944, 8.594], [4.663, 3.706, 7.319], [4.353, 3.208, 4.456], [3.193, 9.802, 5.655], [10.771, 2.955, 2.466], [5.307, 8.12, 4.171], [1.559, 7.532, 10.404], [10.841, 7.405, 5.82], [11.334, 4.984, 4.332], [6.908, 7.709, 9.908], [6.423, 2.176, 2.531], [1.434, 10.447, 1.196], [3.679, 1.081, 8.966], [6.337, 0.829, 10.179], [9.353, 11.174, 2.048], [9.015, 5.231, 5.78], [0.012, 4.981, 7.308], [10.562, 9.862, 7.764], [1.305, 2.289, 7.647], [9.602, 9.705, 4.667], [9.388, 7.288, 3.424], [0.54, 8.724, 3.582], [3.487, 1.081, 6.167], [3.904, 9.217, 8.481], [6.216, 10.177, 8.354], [6.275, 1.871, 6.071], [2.504, 2.983, 2.122], [3.158, 5.541, 3.235], [11.138, 5.889, 1.544], [6.452, 7.707, 6.664], [8.096, 9.667, 0.057], [8.318, 0.384, 4.732], [6.996, 10.047, 3.033], [10.501, 10.929, 10.905], [3.575, 0.392, 3.392], [4.391, 1.036, 0.9], [4.024, 10.202, 11.103], [1.11, 0.195, 4.884], [2.28, 4.254, 5.771], [4.144, 9.328, 2.215], [8.364, 2.212, 0.06], [6.759, 3.789, 9.836]], "Sr": [[7.011, 0.364, 1.078], [3.801, 7.691, 0.05], [0.862, 9.855, 9.914], [2.816, 7.871, 3.931], [7.218, 3.622, 7.393]]}}, "run_times": ["melt and quench on the learned potential PET-MAD-S 1.6 (with VASP's single points, to correct its pressure), 6 runs (98 to 101 atoms): 5,209 to 8,674 s each on 4 vCPUs (AMD EPYC).", "r²SCAN+rVV10 relaxation in VASP, 6 runs (98 to 101 atoms): 376 to 1,388 s each on 16 vCPUs (AMD EPYC).", "r²SCAN response to a field in VASP, 4 runs (98 to 101 atoms): 1,447 to 1,989 s each on 16 vCPUs (AMD EPYC, Intel Xeon).", "r²SCAN+rVV10 force constants in VASP, 4 runs (98 to 101 atoms): 819 to 1,500 s each on 16 vCPUs (AMD EPYC, Intel Xeon).", "r²SCAN+rVV10 elastic constants in VASP, 6 runs (98 to 101 atoms): 766 to 2,584 s each on 16 vCPUs (AMD EPYC, Intel Xeon).", "HSE06 levels in VASP, 4 runs (98 to 101 atoms): 216 to 371 s each on 16 vCPUs (AMD EPYC).", "r²SCAN optical spectrum in VASP, 4 runs (98 to 101 atoms): 677 to 1,371 s each on 16 vCPUs (AMD EPYC)."]}